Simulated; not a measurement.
{"formula": "Tl3Zn2VF9", "space_group": "P-3m1", "property": "magnetic ground state among collinear orders", "method": {"name": "r²SCAN+U (U = 1 eV on V)", "program": "dft", "known_error": "On oxides and halides with a U in our tests, it told rightly whether a magnet has a net moment or is an antiferromagnet in 158 of 184, missed measured ordered moments by 0.3 μB on average, and gave an order to 10 of 11 that really have none. Its competing phases and elements may have used any of our builds. Put on one zero, their energies agreed within 0.13 meV per atom in nine of ten, but about one magnetic run in fifty ended in another state."}, "notes": ["The moments are spins alone, and a site's is that within a sphere whose radius is about 0.4 of its atom's shortest bond.", "The values with spin–orbit coupling rest on a further run, with no atom moved and the spins started along c. All the others leave it out.", "In our tests on five chlorides and bromides, the gap in r²SCAN with a U was up to 1.5 eV too narrow. We have tested no fluoride, whose gap may be several eV too narrow.", "With spin–orbit coupling a gap in r²SCAN+U is usually too narrow, so it needn't be nearer the real one than the gap without."], "caution": "Some of these results are doubtful; see the notes after them.", "structure": {"cell": {"a": 5.86, "c": 7.18}, "sites": [["Tl", "1a", 0, 0, 0], ["Tl", "2d", "1/3", "2/3", 0.3327], ["Zn", "2d", "1/3", "2/3", 0.8361], ["V", "1b", 0, 0, 0.5], ["F", "3e", 0.5, 0, 0], ["F", "6i", 0.1692, 0.8308, 0.6704]], "relaxed_in": "r²SCAN+U (U = 1 eV on V)", "starting_structure": "a calculated one from the Alexandria database"}, "values": {"magnetic_order": "ferromagnetic", "kind_of_order_is_decided_in_this_method": false, "net_moment_μB_per_formula_unit": 3.0, "magnetisation_T": 0.16, "site_moments_μB": {"V": 2.3}, "with_spin_orbit": {"sizes_of_spin_moments_μB": {"V": 2.29}, "net_spin_moment_μB_per_formula_unit": 3.0}, "without_it_on_the_same_k_points": {"sizes_of_spin_moments_μB": {"V": 2.3}, "net_spin_moment_μB_per_formula_unit": 3.0}, "list_of_orders": [{"order": "parallel spins", "energy_meV_per_magnetic_atom": 0}, {"order": "spins opposed in none of the V–V pairs at 5.86 Å and all at 7.18 Å", "energy_meV_per_magnetic_atom": 0.0}, {"order": "spins opposed in 2/3 of the V–V pairs at 5.86 Å and none at 7.18 Å", "energy_meV_per_magnetic_atom": 0.1}, {"order": "spins opposed in 2/3 of the V–V pairs at 5.86 Å and all at 7.18 Å", "energy_meV_per_magnetic_atom": 0.1}]}, "ground_state": {"method": "r²SCAN+U", "program": "dft", "energy_above_hull_meV_per_atom": 1}, "notes_on_the_results": {"notes": ["By their coarse meshes of k-points, the list's energies can be several meV off.", "The lowest orders that were compared lie within 1 meV per magnetic atom of each other, so in this method the crystal would order only below about 10 K, if at all, unless other pairs of spins couple more strongly.", "The magnetic order is undecided, since the lowest states are too close to rank with confidence. One of them has opposed spins and no net moment, and the values are for another.", "This is the lowest state found from five collinear starts. The list's distances and energies, per V, are from rougher runs with fewer k-points, on the structure relaxed from parallel spins. With the full k-points, and relaxed only where that promised a gain, the best other state lies within 0.1 meV per V of it. In the rougher runs, an opposed order at +0.1 meV per V has a gap in r²SCAN+U that is 0.06 eV wider than parallel spins'. The list leaves out the state without moments, which lies at +3319."]}}